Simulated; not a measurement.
{"formula": "CaMg3SiN4", "space_group": "I4_1/a", "property": "point defect", "of": {"defect": "Ca vacancy"}, "method": {"name": "r²SCAN supercell at one k-point, searched from several starting structures in PBEsol, corrected for its size, and set against HSE06's band edges", "program": "VASP 6.6.1, with our DFT code for the band edges and the permittivity, and pydefect 0.10.1 for the correction", "known_error": "This sort of defect wasn't checked systematically, but donors' levels deeper than 0.1 eV were 0.4 eV from measured ones on average, and anion vacancies' 0.6 eV, and localised holes were up to 0.8 eV too deep; formation energies were 0.5 eV off for Schottky and Frenkel pairs, nearly all in halides, and a like calculation of neutral oxygen vacancies was 0.8 eV off."}, "notes": ["Charges from +4 to −2 were calculated, in a supercell of 72 atoms whose images lie 10.5 Å apart. There, at one mean-value k-point, away from Γ, VASP relaxed 40 defect structures with PBEsol, and then, with r²SCAN, the best at each charge that the defect held. A relaxation stops, often at its first step in the second functional, once it is predicted to gain under 4 meV more in the first or 8 meV in the second, and that gain is counted. One that runs out of steps may have up to 50 meV left. The size correction (after Kumagai and Oba) uses a static permittivity of 12.6 to 15.0 by axis.", "At a charge of 0 or above, the vacancy's holes can bond the anions around it in many ways. So further starting structures brought those anions together, or moved one towards the empty site. The most promising new structures, if any, were also relaxed in r²SCAN, and count where it finds them clearly lower. A still lower one isn't ruled out.", "The remaining notes are on the crystal's structure and ground state.", "The gap in r²SCAN is typically 20 to 30% too narrow, by our tests."], "caution": "Some of these results are doubtful; see the notes after them.", "values": {"host_band_gap_eV": 3.7, "stable_charges": [0, -1, -2], "further_charges_may_be_stable": true, "transition_levels": [{"charges": "0/-1", "above_valence_band_eV": null, "below_conduction_band_eV": null}, {"charges": "-1/-2", "above_valence_band_eV": 1.14, "below_conduction_band_eV": 2.56, "kind": "hole localised at the defect"}], "formation_energy_with_fermi_level_at_valence_band_top_eV": {"0": null, "-1": 4.87, "-2": 6.01}, "formation_energy_with_fermi_level_in_mid_gap_eV": 2.31, "growth_for_these_energies": {"favours_the_defect": "most", "chemical_potentials_from_elements_at_0_K_eV": {"Ca": -1.56}, "in_equilibrium_with": ["N₂ gas at 1000 K and 1 bar", "solid Mg₃N₂ from the Materials Project", "solid MgSiN₂ from the Materials Project"]}, "opposite_growth": {"chemical_potentials_from_elements_at_0_K_eV": {"Ca": -0.27}, "in_equilibrium_with": ["solid CaMg₂ from the Materials Project", "solid CaMg₂N₂ from the Materials Project", "solid Ca₅Si₂N₆ from the Materials Project"], "adds_to_formation_energy_eV": 1.3}, "unpaired_electrons": {"-1": 1, "-2": 0}, "capture_of_a_carrier": {"charge_before": -1, "captures": "electron", "zero_phonon_line_eV": 2.56, "relaxation_energy_eV": 0.53, "mean_phonon_energy_meV": 73, "huang_rhys_factor": 7.3, "classical_barrier_to_nonradiative_capture_eV": 1.95, "emission_peak_if_radiative_eV": 2.03, "emission_width_at_300_K_eV": 0.49}}, "structure": {"origin_choice": 2, "cell": {"a": 11.376, "c": 13.413}, "sites": [["Ca", "16f", 0.2255, 0.0148, 0.4037], ["Mg", "16f", 0.0067, 0.3841, 0.3221], ["Mg", "16f", 0.0155, 0.0886, 0.0605], ["Mg", "16f", 0.0294, 0.094, 0.5612], ["Si", "16f", 0.0399, 0.0693, 0.8032], ["N", "16f", 0.0398, 0.3992, 0.9137], ["N", "16f", 0.0539, 0.4289, 0.699], ["N", "16f", 0.0877, 0.4226, 0.1843], ["N", "16f", 0.0992, 0.42, 0.4537]], "relaxed_in": "r²SCAN", "starting_structure": "a measured one from the Crystallography Open Database"}, "ground_state": {"method": "r²SCAN", "program": "our DFT code", "energy_above_hull_meV_per_atom": 0, "magnetic_order": "none"}, "notes_on_the_results": {"notes": ["Aligned by the mean electrostatic potential, HSE06's valence-band top lies 0.58 eV below r²SCAN's, and its conduction-band bottom 0.02 eV above r²SCAN's, whose gap is 3.10 eV with the supercell's settings. Unless it is said below, a deep level stays put while those edges move, so its depth changes by that edge's shift.", "The level (0/−1) isn't given: a further hole may well be held like the one before it, but this method can't show how deeply. At the level (−1/−2) the hole is localised on and around one N (one with 1 Ca, 3 Mg and 1 Si neighbours). Its energy is taken from the orbital that it empties, in the distorted cell with that orbital filled, since r²SCAN would spread it out, and moves with the valence-band top from r²SCAN to HSE06. It isn't known whether the defect can turn positive.", "At a charge of −2, its 6 nearest N (at first 2.53 to 2.91 Å away) move about 0.15 Å outwards, and its 3 nearest Mg (at first 3.06 to 3.08 Å away) move about 0.2 Å inwards. At a charge of −1 the defect has the localised hole. 43% of its orbital is on one N, with 34% in all on two more N nearby. The first N's bond to Si, of 1.74 Å, hardly changes, its 3 bonds to Mg, of 1.95 to 2.03 Å, lengthen by 0.05 Å, and its bond to Ca, of 3.04 Å, lengthens by 0.09 Å.", "At a charge of −1 the defect can capture an electron from the conduction-band bottom, which frees 2.56 eV. The atoms then move, by 1.3 amu^½ Å in mass-weighted distance, and give 0.53 eV to phonons, so the emission peaks at 2.03 eV. Of that relaxation, 0.24 eV is the correction for the cell's size, mostly for the ions' polarisation beyond it. The motion and its forces are only those within the cell. By the forces that set off that motion, the phonons' mean energy is 73 meV, and so the Huang–Rhys factor is 7.3. That makes the band 0.46 eV wide at half its height in the cold, and 0.49 eV at 300 K. The two states' parabolas cross 1.9 eV up, which is the classical barrier to capture without light. Any error in HSE06's gap passes into these energies. Stiff modes rule the phonons' mean energy, so the Huang–Rhys factor is a lower bound. In our tests in GaN, this method's emission peaks were 0.15 to 0.9 eV too low.", "These further numbers aren't settled. States at a charge of +4, +2 and 0 aren't counted, since this method can't put a further, loosely held hole on the same footing as the trapped first one. If they are counted, then by r²SCAN's own states, at +4, +3, +2, +1, 0, −1 and −2, without the trapped one, the metastable (0/−1) lies 0.15 eV above the valence-band top, (+4/+2) lies 0.28 eV above the valence-band top and (+2/−1) lies 0.35 eV above the valence-band top. A carrier in a wide orbital is counted from its band edge there, and moves with it from r²SCAN to HSE06. The energy of so spread a hole depends on the cell. At its one k-point, the perfect crystal's highest filled level lies 0.05 eV below the valence-band top.", "With the Fermi level at the valence-band top, Mg on Ca's site and a distant vacancy of Mg together cost 2.4 eV less, so there this vacancy may turn into such a pair. By this method a hole also traps itself in the perfect crystal, by 0.24 eV, so no more than the rest of its depth binds it to the defect.", "These numbers aren't settled, and are only for information. With the Fermi level at the valence-band top, the formation energy came out at 4.70 eV or less at a charge of 0. A bound isn't a run's energy, but that of the next charge with a weakly bound carrier added.", "N₂ is taken as no richer than at 1000 K and 1 bar, and all else is at 0 K. With the Fermi level less than 0.70 eV below the conduction-band bottom its energy is below zero, so it would form until it had pushed the Fermi level back.", "HSE06 often makes so wide a gap too narrow, by a few tenths of an eV or, in the widest, by over 2 eV, so levels may lie further from one edge or both than is given, and one just inside the true gap may be missed. The edges' error also passes into the formation energies of charged states, and of those with a shallow or localised carrier."]}, "run_times": {"this_property": ["Our DFT code, r²SCAN single point (72 atoms, 16 k-points): 9 s on 16 vCPUs (AMD EPYC).", "Our DFT code, HSE06 single point with band energies (72 atoms, 2×2×2 k-mesh, bands at 1 k-point): 2.9 min on 32 vCPUs (AMD EPYC).", "Our DFT code, r²SCAN single point with band energies (72 atoms, 3×3×3 k-mesh, bands at 4 k-points): 15 s on 16 vCPUs (AMD EPYC).", "Our DFT code, r²SCAN DFPT Γ-point phonons, permittivity and Born charges with their ground state (72 atoms, 16 k-points, further k-points of its own for the field's response): 6.1 min on 16 vCPUs (AMD EPYC).", "pydefect, finite-size charge corrections, 39 runs: 2 to 3 s each on 4 vCPUs, summing to 84 s.", "Its runs, timed or not, include those on the perfect crystal, and any on an element, but not those behind its hull of competing phases."]}}